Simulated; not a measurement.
{"property": "hyperfine couplings of a paramagnetic defect, as ESR and ENDOR would see them", "host": "θ-Al₂O₃", "formula": "Al2O3", "defect": "a vacancy of O", "symbol": "v_O", "charge": -1, "spin_S": "1/2", "lies_on": "site 3 of O's 3 kinds (3 Al at a mean 1.79 Å in the crystal)", "method": "Every coupling is calculated by DFT, and not measured, in the plane-wave PAW program VASP 6.6.1 (a patched build), with the tensors as in Szász, Hornos, Marsman and Gali (Phys. Rev. B 88, 075202). Each is under its method's name: the screened hybrid HSE06; DD-PBE0, an unscreened hybrid with a share of 1/ε∞ = 0.332 of exact exchange (with ε∞ from r²SCAN in our DFT code); the meta-GGA r²SCAN; or the GGA PBEsol. With less exact exchange a trapped carrier tends to spread further. The cell has 190 sites, on r²SCAN's lattice from our DFT code, with the Γ point alone, a cutoff of 400 eV and the PAW files Al_GW and O. The starting structure and the spin came from an earlier search over sites, shapes and spins, in r²SCAN and HSE06 in our DFT code. HSE06 relaxed it at that spin, aiming at forces under 0.05 eV/Å. Each method was then made self-consistent at that one structure and spin, from HSE06's orbitals. The contact term includes VASP's perturbative term for the core's polarisation at O, which VASP finds with a GGA's potential in every method. It leaves out the frozen core's polarisation at Al. The calculation is scalar-relativistic, with no spin–orbit coupling, and so has no g shift and no orbital term. It has no vibrations either. Nuclear spins, moments and abundances are from EasySpin's table, after Stone (IAEA INDC(NDS)-0658 and 0650).", "lab_check": "For nuclei other than transition-metal guests' own, the method passed its check against 73 measured couplings of 45 centres: HSE06's median error in a coupling's size was 7%, with 65 within 30%. DD-PBE0's was 7%, r²SCAN's 10% and PBEsol's 19%. HSE06's median error in 16 measured quadrupole couplings' sizes was 8%, and 58 of 71 centres had the point group of their source's model. Signs weren't checked, and many of the measured values were read from abstracts or from others' tables. Another 8 measured centres have no finished calculation.", "known_error": "In tests in HSE06 on a few centres, the largest coupling of the atom with the most spin changed by up to 7% in a cell twice as large (5 centres, in SiC, AlN, Si₃N₄ and HfO₂), by up to 3% with a higher cutoff and finer grids (9 centres), and by under 1% when relaxed further (10). In the first two of those tests, weaker couplings changed by up to 11% and 6%. All of those were at the Γ point. For five more centres in smaller cells of InGaZnO₄, In₂O₃ and ZnO, three of them at a mean-value point, the higher cutoff and finer grids changed none by over 4%. In narrower gaps the spin reaches further, and the errors are larger: for Se⁺ in Si, in PBEsol, 512 sites on a mesh changed the nearest Si's coupling by about 20%, and a weaker one by over a factor of two. Each PAW file was tested on a few small radicals or free ions, against all-electron X2C in PySCF in the same functional, with the coupling's operator by our own code. Each isotope below has VASP's error in a for the worst test with s-like spin, and for the worst with pure p or d spin, whose a comes from polarisation alone, where there was such a test. Those errors are percentages of the all-electron HSE06 value, and a positive one lies on the side away from zero. With p or d spin, much of r²SCAN's and PBEsol's difference from HSE06 in a is this error in the core's treatment, so b and the atoms' spins compare the functionals more fairly. The field gradients weren't tested in that way. Quadrupole couplings of B, Zn, Ga, Ge and In may be somewhat off. Searching 61 defects again, with three times the random moves, found a lower state at 7 of their 183 stable charges (4%).", "definitions": "Couplings are for H = S·A·I, with the state's whole spin S, and include the sign of the isotope's magnetic moment. The isotropic part a is the contact term. The axial part b is half of the dipolar principal value of largest size, so an axial tensor has a + 2b along its axis and a − b across it. At g = 2, 28.0 MHz splits a line by 1 mT. Vzz is the electric field gradient's principal value of largest size, and η is |Vxx − Vyy|/|Vzz|. In the methods other than HSE06, b and Vzz are from the principal values whose axes lie nearest to HSE06's. An atom's spin is the net spin, in electrons, of all the space that is nearer to it than to any other atom, so a vacancy's is shared among its neighbours. The parts by angular momentum are those within its PAW sphere, which misses much of a diffuse orbital and can take in some of a neighbour's. Places are in Å from the defect's middle. They and the axes are in the Cartesian frame of the primitive cell below. A small v is a vacancy.", "notes": ["The quadrupole coupling of Al may be somewhat too small, through its PAW file."], "structure_in_HSE06": {"in_words": "A 3-fold site of O is empty.", "atoms_as_element_x_y_z_spin": ["Al -0.90 -1.22 -0.28 0.19", "Al -0.93 1.24 -0.29 0.19", "Al 1.83 -0.01 0.30 0.28"]}, "spin_on_all_atoms_by_element": {"HSE06": {"Al": 0.69, "O": 0.31}, "DD-PBE0": {"Al": 0.69, "O": 0.31}, "r²SCAN": {"Al": 0.69, "O": 0.32}, "PBEsol": {"Al": 0.63, "O": 0.37}}, "isotopes": {"²⁷Al": {"I": "5/2", "γ/2π_MHz/T": 11.103, "Q_barn": 0.1466, "natural_abundance_percent": 100.0, "tests_on_radicals": {"with s-like spin": {"all_electron_a_in_HSE06_MHz": 640, "VASP's_error_percent": {"HSE06": -1, "r²SCAN": -5, "PBEsol": 0}}, "with pure p spin": {"all_electron_a_in_HSE06_MHz": -118, "VASP's_error_percent": {"HSE06": 4, "r²SCAN": 11, "PBEsol": -4}}, "VASP's_error_in_b_in_HSE06_percent": 0}}, "¹⁷O": {"I": "5/2", "γ/2π_MHz/T": -5.774, "Q_barn": -0.0256, "natural_abundance_percent": 0.038, "tests_on_radicals": {"with s-like spin": {"all_electron_a_in_HSE06_MHz": -275, "VASP's_error_percent": {"HSE06": 3, "r²SCAN": 15, "PBEsol": 6}}, "with pure p spin": {"all_electron_a_in_HSE06_MHz": -58.8, "VASP's_error_percent": {"HSE06": 5, "r²SCAN": 69, "PBEsol": 19}}, "VASP's_error_in_b_in_HSE06_percent": 2}}}, "about_the_shells": "No symmetry was imposed on the runs. The approximate point group has those of the crystal's operations that keep the nearby atoms within 0.07 Å (0.2 Å in a flexible network, if its bonds match), and the main spins and their couplings within 15%, in HSE06 or on a mesh if one was run. Spins and tensors are averaged over it, since the supercell and its k-point often have less symmetry than the defect. Where they split like nuclei by more than that, the group found is too low. A shell is the nuclei of one element that lie about as far from the defect's middle and whose principal values match within about 5% of the largest, by symmetry or by chance. Its values are their mean, and its place, neighbours and axis are those of one of them. Only the defect's own atoms, those with the most spin and the most strongly coupled are given, and none that lies nearly as close to the defect's image in the next cell. The values are for one frozen structure, whose spin can be gathered on fewer atoms than ESR finds. A real centre that hops or tunnels between like distortions shows their average, and one on another of the host's sites may differ.", "approximate_point_group": "Cs", "shells": [{"nucleus": "²⁷Al", "count": 1, "role": "the one with the most spin in HSE06", "place_Å": "1.83 -0.01 0.30", "neighbours": "5 O at 1.89 to 2.07 Å", "spin_on_each_atom": {"HSE06": 0.277, "DD-PBE0": 0.281, "r²SCAN": 0.281, "PBEsol": 0.201}, "spin_in_its_sphere_in_HSE06": {"s": 0.083, "p": 0.052, "d": 0.007}, "isotropic_a_MHz": {"HSE06": 790, "DD-PBE0": 790, "r²SCAN": 787, "PBEsol": 659}, "axial_b_MHz": {"HSE06": 21.2, "DD-PBE0": 22.0, "r²SCAN": 21.8, "PBEsol": 13.8}, "principal_values_in_HSE06_MHz": [833, 769, 769], "axis_of_b_in_HSE06": "1.00 0.00 0.03", "quadrupole_coupling_eQVzz/h_MHz": {"HSE06": -5.94, "DD-PBE0": -6.29, "r²SCAN": -6.18, "PBEsol": -2.76}, "η_in_HSE06": 0.85}, {"nucleus": "²⁷Al", "count": 2, "place_Å": "-0.90 -1.22 -0.28", "from_the_nearest_atom_with_the_most_spin_Å": 3.04, "neighbours": "3 O at 1.81 to 1.88 Å and 1 Al at 2.46 Å", "spin_on_each_atom": {"HSE06": 0.189, "DD-PBE0": 0.191, "r²SCAN": 0.186, "PBEsol": 0.16}, "spin_in_its_sphere_in_HSE06": {"s": 0.018, "p": 0.044, "d": 0.02}, "isotropic_a_MHz": {"HSE06": 164, "DD-PBE0": 164, "r²SCAN": 158, "PBEsol": 153}, "axial_b_MHz": {"HSE06": 23.3, "DD-PBE0": 23.8, "r²SCAN": 23.9, "PBEsol": 18.8}, "principal_values_in_HSE06_MHz": [210, 144, 137], "axis_of_b_in_HSE06": "-0.55 0.83 -0.10", "quadrupole_coupling_eQVzz/h_MHz": {"HSE06": -13.0, "DD-PBE0": -13.2, "r²SCAN": -12.9, "PBEsol": -12.4}, "η_in_HSE06": 0.53}, {"nucleus": "¹⁷O", "count": 2, "place_Å": "1.72 -1.50 1.72", "from_the_nearest_atom_with_the_most_spin_Å": 2.07, "neighbours": "4 Al at 1.79 to 2.07 Å", "spin_on_each_atom": {"HSE06": 0.032, "DD-PBE0": 0.032, "r²SCAN": 0.031, "PBEsol": 0.027}, "spin_in_its_sphere_in_HSE06": {"s": 0.004, "p": 0.015}, "isotropic_a_MHz": {"HSE06": -45.2, "DD-PBE0": -43.6, "r²SCAN": -47.3, "PBEsol": -55.2}, "core's_part_of_a_in_HSE06_MHz": 1.86, "axial_b_MHz": {"HSE06": -3.4, "DD-PBE0": -3.5, "r²SCAN": -3.36, "PBEsol": -2.25}, "principal_values_in_HSE06_MHz": [-52.0, -41.8, -41.7], "axis_of_b_in_HSE06": "-0.45 0.68 -0.57", "quadrupole_coupling_eQVzz/h_MHz": {"HSE06": -1.16, "DD-PBE0": -1.17, "r²SCAN": -1.09, "PBEsol": -0.97}, "η_in_HSE06": 0.27}, {"nucleus": "¹⁷O", "count": 2, "place_Å": "2.23 -1.48 -0.83", "from_the_nearest_atom_with_the_most_spin_Å": 1.9, "neighbours": "3 Al at 1.75 to 1.90 Å", "spin_on_each_atom": {"HSE06": 0.03, "DD-PBE0": 0.03, "r²SCAN": 0.029, "PBEsol": 0.026}, "spin_in_its_sphere_in_HSE06": {"s": 0.004, "p": 0.015}, "isotropic_a_MHz": {"HSE06": -41.0, "DD-PBE0": -39.6, "r²SCAN": -42.6, "PBEsol": -52.4}, "core's_part_of_a_in_HSE06_MHz": 2.06, "axial_b_MHz": {"HSE06": -3.6, "DD-PBE0": -3.74, "r²SCAN": -3.47, "PBEsol": -2.14}, "principal_values_in_HSE06_MHz": [-48.2, -37.5, -37.4], "axis_of_b_in_HSE06": "0.70 -0.64 -0.31", "quadrupole_coupling_eQVzz/h_MHz": {"HSE06": 2.72, "DD-PBE0": 2.75, "r²SCAN": 2.56, "PBEsol": 2.43}, "η_in_HSE06": 0.26}, {"nucleus": "¹⁷O", "count": 2, "place_Å": "-2.25 -1.49 1.00", "from_the_nearest_atom_with_the_most_spin_Å": 4.4, "neighbours": "4 Al at 1.88 to 1.98 Å", "spin_on_each_atom": {"HSE06": 0.032, "DD-PBE0": 0.032, "r²SCAN": 0.032, "PBEsol": 0.026}, "spin_in_its_sphere_in_HSE06": {"s": 0.004, "p": 0.015}, "isotropic_a_MHz": {"HSE06": -37.2, "DD-PBE0": -38.3, "r²SCAN": -37.3, "PBEsol": -18.8}, "core's_part_of_a_in_HSE06_MHz": 2.02, "axial_b_MHz": {"HSE06": -3.52, "DD-PBE0": -3.57, "r²SCAN": -3.74, "PBEsol": -3.22}, "principal_values_in_HSE06_MHz": [-44.3, -33.8, -33.6], "axis_of_b_in_HSE06": "0.37 0.67 -0.64", "quadrupole_coupling_eQVzz/h_MHz": {"HSE06": -0.47, "DD-PBE0": -0.46, "r²SCAN": -0.43, "PBEsol": -0.53}, "η_in_HSE06": 0.6}, {"nucleus": "¹⁷O", "count": 2, "place_Å": "-1.31 -1.48 -2.03", "from_the_nearest_atom_with_the_most_spin_Å": 4.18, "neighbours": "3 Al at 1.81 to 1.86 Å", "spin_on_each_atom": {"HSE06": 0.029, "DD-PBE0": 0.029, "r²SCAN": 0.03, "PBEsol": 0.025}, "spin_in_its_sphere_in_HSE06": {"s": 0.004, "p": 0.014}, "isotropic_a_MHz": {"HSE06": -36.0, "DD-PBE0": -37.0, "r²SCAN": -36.4, "PBEsol": -17.9}, "core's_part_of_a_in_HSE06_MHz": 1.91, "axial_b_MHz": {"HSE06": -3.49, "DD-PBE0": -3.53, "r²SCAN": -3.73, "PBEsol": -3.2}, "principal_values_in_HSE06_MHz": [-43.0, -32.7, -32.3], "axis_of_b_in_HSE06": "-0.21 0.67 0.71", "quadrupole_coupling_eQVzz/h_MHz": {"HSE06": 2.52, "DD-PBE0": 2.52, "r²SCAN": 2.36, "PBEsol": 2.35}, "η_in_HSE06": 0.02}, {"nucleus": "¹⁷O", "count": 1, "place_Å": "-3.80 0.00 -0.79", "from_the_nearest_atom_with_the_most_spin_Å": 5.73, "neighbours": "3 Al at 1.75 to 1.87 Å", "spin_on_each_atom": {"HSE06": 0.028, "DD-PBE0": 0.028, "r²SCAN": 0.027, "PBEsol": 0.021}, "spin_in_its_sphere_in_HSE06": {"s": 0.002, "p": 0.008}, "isotropic_a_MHz": {"HSE06": -15.7, "DD-PBE0": -16.4, "r²SCAN": -16.3, "PBEsol": -4.25}, "core's_part_of_a_in_HSE06_MHz": 1.17, "axial_b_MHz": {"HSE06": -1.94, "DD-PBE0": -1.97, "r²SCAN": -2.2, "PBEsol": -1.69}, "principal_values_in_HSE06_MHz": [-19.6, -13.8, -13.8], "axis_of_b_in_HSE06": "1.00 0.00 0.06", "quadrupole_coupling_eQVzz/h_MHz": {"HSE06": 3.39, "DD-PBE0": 3.4, "r²SCAN": 3.25, "PBEsol": 3.06}, "η_in_HSE06": 0.14}, {"nucleus": "¹⁷O", "count": 1, "place_Å": "3.67 0.00 0.96", "from_the_nearest_atom_with_the_most_spin_Å": 1.96, "neighbours": "4 Al at 1.80 to 2.00 Å", "spin_on_each_atom": {"HSE06": 0.001, "DD-PBE0": 0.001, "r²SCAN": 0.001, "PBEsol": 0.003}, "spin_in_its_sphere_in_HSE06": {"p": 0.001}, "isotropic_a_MHz": {"HSE06": -3.81, "DD-PBE0": -2.89, "r²SCAN": -4.25, "PBEsol": -14.5}, "core's_part_of_a_in_HSE06_MHz": 0.01, "axial_b_MHz": {"HSE06": -0.32, "DD-PBE0": -0.31, "r²SCAN": -0.29, "PBEsol": -0.25}, "principal_values_in_HSE06_MHz": [-4.45, -3.49, -3.49], "axis_of_b_in_HSE06": "0.91 0.00 0.41", "quadrupole_coupling_eQVzz/h_MHz": {"HSE06": -1.04, "DD-PBE0": -1.04, "r²SCAN": -0.98, "PBEsol": -0.93}, "η_in_HSE06": 0.22}], "agreement_between_methods": {"about": "Each is against HSE06. The overlap is 1 − Σ|s − s′|/Σ(|s| + |s′|) over all atoms, and is 1 where their spins are the same. The counts and the mean are over the shells above that have a principal value of 5 MHz or more in HSE06, and the mean is of the changes' sizes, in the principal value whose axis lies nearest to that of HSE06's largest.", "DD-PBE0": {"overlap_of_the_atoms'_spins": 0.99, "shells_with_the_same_sign_of_a": "7 of 7", "same_strongest_shell": true, "mean_change_in_the_largest_principal_value_percent": 2}, "r²SCAN": {"overlap_of_the_atoms'_spins": 0.99, "shells_with_the_same_sign_of_a": "7 of 7", "same_strongest_shell": true, "mean_change_in_the_largest_principal_value_percent": 3}, "PBEsol": {"overlap_of_the_atoms'_spins": 0.81, "shells_with_the_same_sign_of_a": "7 of 7", "same_strongest_shell": true, "mean_change_in_the_largest_principal_value_percent": 30}}, "host_crystal": {"space_group": "C2/m", "primitive_cell_Å": ["0.0000 2.9100 0.0000", "-1.3533 0.0000 5.4554", "5.9045 -1.4550 -0.0128"], "supercell_matrix": [[4, -1, 0], [1, -1, -2], [3, 2, 1]], "nearest_image_Å": 12.9}, "run_times": ["a rough start in PBEsol or PBEsol+U, an HSE06 relaxation, and the couplings in HSE06 and then in the three other methods, in VASP (189 atoms): 4,249 s on 16 vCPUs (AMD EPYC)."]}